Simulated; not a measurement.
{"formula": "BaNb5O8", "space_group": "P4/m", "property": "surface energy and work function", "of": {"face": "(1 1 0)", "termination": "O (out of NbO2), with NbO (out of NbO2) at 0.94 Å, NbO2 at 1.91 Å and BaNb at 2.81 Å beneath it as cut"}, "method": {"name": "r²SCAN on a slab", "program": "dft", "known_error": "In our r²SCAN tests, work functions were 0.2 eV too low on average and up to 0.7 (37 faces of 16 crystals), and five elements' mean surface energies within 21% of measurement; compounds' are untested."}, "notes": ["The surface stress is rough: in our test on one face of a metal, it went from 0.8 to 1.9 N/m with the mesh and the thickness.", "The cut isn't flat, but goes round some atoms.", "The cut breaks 15.6 Ba–O (2.90 to 2.94 Å) and 10.4 Nb–O (2.16 Å) bonds per nm², for the two new faces together.", "The slab is bare and stoichiometric. A learned potential (PET-OMat) chose its cut and starting positions, from which r²SCAN relaxed it. A reconstruction may have been missed, and no other thickness was tried."], "structure": {"cell": {"a": 6.623, "c": 4.118}, "sites": [["Ba", "1a", 0, 0, 0], ["Nb", "1c", 0.5, 0.5, 0], ["Nb", "4k", 0.2118, 0.4008, 0.5], ["O", "4j", 0.2043, 0.3865, 0], ["O", "4k", 0.0991, 0.6982, 0.5]], "relaxed_in": "r²SCAN", "starting_structure": "a calculated one from the Materials Project", "slab": {"atoms": 42, "thickness_A": 14.1, "surface_cell": {"a": 4.12, "b": 9.37, "gamma": 90.0}}}, "values": {"surface_energy_J_per_m2": 1.26, "work_function_eV": 4.19, "tensile_surface_stress_averaged_over_directions_N_per_m": 1.5, "outer_atoms_move_out_from_slab_middle_A": {"O": -0.06}}, "ground_state": {"method": "r²SCAN", "program": "dft", "energy_above_hull_meV_per_atom": 0, "magnetic_order": "none"}, "run_times": {"this_property": ["The learned potential PET-OMat, first guess at the structure, which DFT may not use (14 atoms): 8 s on 4 vCPUs (AMD EPYC).", "The learned potential PET-OMat, screening and relaxations of candidate slabs, 3 runs (at most 112 atoms): from 66 s (1 face) to 5.7 min (13 faces) on 16 vCPUs (AMD EPYC), summing to 8.1 min.", "r²SCAN relaxation in a fixed cell, 2 runs (cell with vacuum): 43 s (56 atoms, 25 k-points, 9 steps) and 47 s (42 atoms, 36 k-points, 10 steps) on 16 vCPUs (AMD EPYC).", "r²SCAN relaxation in a fixed cell (42 atoms, 36 k-points, cell with vacuum, 7 steps): 1.8 min on 4 vCPUs (Intel Xeon 6975P-C).", "r²SCAN single point, 6 runs: from 72 s (14 atoms, 1,296 k-points) to 6.5 min (28 atoms, 490 k-points) on 4 vCPUs, summing to 21 min.", "Together these used 4.1 vCPU-hours.", "These runs were for 3 cuts of its faces together."]}}